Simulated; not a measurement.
{"formula": "AgIn4Ga5", "space_group": "C2", "property": "band gap", "method": {"name": "HSE06, without phonons or spin–orbit coupling", "program": "dft", "known_error": "In our tests HSE06 closed several narrow gaps, of up to 0.3 eV, and an optical one of 0.75 eV. A zero can also be false where the real crystal has a lower symmetry."}, "values": {"band_gap_eV": 0.0, "band_gap_with_spin_orbit_eV": null}, "structure": {"cell": {"a": 11.72, "b": 5.809, "c": 8.361, "beta": 130.9}, "sites": [["Ag", "2a", 0, 0, 0], ["In", "4c", 0.0581, 0.2285, 0.3571], ["In", "4c", 0.1961, 0.7195, 0.7781], ["Ga", "2a", 0, 0.4763, 0], ["Ga", "4c", 0.1049, 0.7289, 0.3533], ["Ga", "4c", 0.2489, 0.2206, 0.8125]], "relaxed_in": "r²SCAN", "starting_structure": "a calculated one from the Alexandria database"}, "ground_state": {"method": "r²SCAN", "program": "dft", "energy_above_hull_meV_per_atom": 73, "band_gap_eV": 0.0, "magnetic_order": "none"}, "notes_on_the_results": {"notes": ["HSE06 with spin–orbit coupling wasn't run, since so plain a metal would have no gap with it either.", "The remaining notes are on the crystal's structure and ground state.", "The crystal's relaxation began in space group P1 with 10 atoms in the primitive cell, and ended within 0.03 Å of the higher symmetry of space group C2."]}, "run_times": {"this_property": ["HSE06 single point with band energies (10 atoms, 80 k-points, bands at 11 k-points): 39 s on 16 vCPUs (AMD EPYC)."]}}